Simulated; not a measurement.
{"formula": "AcFe2PaO8", "space_group": "I-4m2", "property": "relaxed structure and formation energy", "method": {"name": "r²SCAN+U (U = 2.5 eV on Fe)", "program": "dft", "known_error": "On oxides and halides with a U in our tests, it missed measured formation enthalpies by 0.03 eV per atom and volumes by 1% on average."}, "notes": ["A learned potential took the relaxation's first steps, and DFT finished it. No distortion of lower symmetry was looked for, except any that an order of spins or orbitals brings, so the crystal may be unstable against one.", "The values with spin–orbit coupling rest on a further run, with no atom moved and the spins started along c. All the others leave it out. With Pa to Cm we haven't tested the coupling's effect on the formation energy against measurement, and it can differ much between functionals and between programs.", "The hull is built from a list of measured and predicted phases of these elements, in the same method. Most of those were relaxed by a learned potential and then loosely by DFT, which in a few left the potential's cell as it was.", "The energies of the metals with a U, and of O₂, F₂ and Cl₂, each have a shift that is fitted to measured formation enthalpies.", "A label such as Fe1 counts that element's sites, in the structure's order.", "Our list of phases has no other structure of this formula, so none was compared.", "Few compounds of Pa have been made, so a missing competing phase is likelier than usual.", "Actinium and protactinium have no stable isotopes, so this crystal is radioactive.", "Its gap is called direct or indirect in the zone of the magnetic cell, which is twice as large as the crystal's primitive cell and folds its bands.", "In our tests on oxides, the gap in r²SCAN with a U missed measured ones by 0.5 eV on average, and was about as often too wide as too narrow.", "With spin–orbit coupling a gap in r²SCAN+U is usually too narrow, so it needn't be nearer the real one than the gap without.", "r²SCAN+U can choose the wrong magnetic order, or give one to a crystal that really has none."], "caution": "Some of these results are doubtful; see the notes after them.", "values": {"formation_energy_eV_per_atom": -2.547, "energy_above_hull_meV_per_atom": 183, "band_gap_eV": 0.83, "gap_is_direct": false, "least_direct_gap_eV": 1.06, "density_g_per_cm3": 6.59, "volume_Å3_per_atom": 14.65, "magnetic_order": "antiferromagnetic", "kind_of_order_is_decided_in_this_method": true, "net_moment_μB_per_formula_unit": 0.0, "formation_energy_with_spin_orbit_eV_per_atom": -2.556, "band_gap_with_spin_orbit_eV": 0.73, "dimensions_of_bonding": 3, "is_polar": false, "nearest_neighbours_Å": {"Fe–O": 1.7, "Pa–O": 2.2, "Ac–O": 2.47}, "neighbours": {"Fe1": "4 O at 1.90 Å [FeO₄ tetrahedron, angles 102 to 113°]", "Fe2": "4 O at 1.70 Å [FeO₄, with angles of 90 and 120°]", "Ac": "8 O (4 at 2.47 and 4 at 2.61 Å)", "Pa": "8 O (4 at 2.20 and 4 at 2.45 Å)", "O1": "1 Fe at 1.90 Å, 1 Pa at 2.20 Å and 1 Ac at 2.61 Å", "O2": "1 Fe at 1.70 Å, 1 Pa at 2.45 Å and 1 Ac at 2.47 Å"}, "shortest_distances_of_other_pairs_Å": {"Fe–Ac": 3.35, "Fe–Pa": 3.35, "Fe–Fe": 3.99, "Ac–Pa": 3.99}, "lowest_mixture_of_other_formulas": [{"formula": "AcPaO4", "space_group": "R-3m", "share_of_atoms": 0.5, "formation_energy_eV_per_atom": -4.041, "structure_is_from": "Alexandria"}, {"formula": "Fe2O3", "space_group": "R-3c", "share_of_atoms": 0.417, "formation_energy_eV_per_atom": -1.703, "structure_is_from": "the Materials Project"}, {"formula": "O2", "share_of_atoms": 0.083}], "energy_above_that_mixture_meV_per_atom": 183}, "structure": {"cell": {"a": 7.25, "c": 6.691}, "sites": [["Fe", "2a", 0, 0, 0], ["Fe", "2c", 0, 0.5, 0.25], ["Ac", "2b", 0, 0, 0.5], ["Pa", "2d", 0, 0.5, 0.75], ["O", "8i", 0.2039, 0, 0.1792], ["O", "8i", 0.3341, 0, 0.5695]], "relaxed_in": "r²SCAN+U (U = 2.5 eV on Fe)", "before_relaxation": {"source": "a calculated one from the Alexandria database", "space_group": "I-4m2", "cell": {"a": 7.306, "c": 6.741}, "sites": [["Fe", "2a", 0, 0, 0], ["Fe", "2c", 0, 0.5, 0.25], ["Ac", "2b", 0, 0, 0.5], ["Pa", "2d", 0, 0.5, 0.75], ["O", "8i", 0.2031, 0, 0.1806], ["O", "8i", 0.3326, 0, 0.5644]]}}, "notes_on_the_results": {"notes": ["Through its 4 O, Fe1 shares edges with 2 Ac, and corners with 4 Pa. Through its 4 O, Fe2 shares edges with 2 Pa, and corners with 4 Ac. Through its 8 O, Ac shares edges with 2 Fe and 4 Pa, and corners with 4 Fe. Through its 8 O, Pa shares edges with 2 Fe and 4 Ac, and corners with 4 Fe.", "The formation energy is relative to Fe's fitted energy, fcc Ac, tetragonal Pa and O₂'s fitted energy.", "Occupations of the d shells' natural orbitals, out of 1 for each spin, with U = 2.5 eV on Fe: Fe1, majority 0.99 × 5 and minority 0.22 × 2, 0.18, 0.13, 0.12; Fe2, majority 0.99 × 3, 0.66 × 2 and minority 0.42, 0.41, 0.30, 0.27, 0.25.", "The electrons with a U may settle in several states, and this is the lowest that a search found in this cell."]}, "run_times": {"relaxation_and_ground_state": ["The learned potential PET-OMat, first guess at the structure, which DFT may not use (12 atoms): 6 s on 4 vCPUs (AMD EPYC).", "r²SCAN+U single point, 15 runs: from 19 s (12 atoms, 5×5×5 k-mesh, light settings) to 99 s (12 atoms, 6×6×6 k-mesh, spin-polarised) on 4 vCPUs (Intel Xeon), summing to 13 min.", "r²SCAN+U single point, 8 runs (spin-polarised): from 23 s (24 atoms, 64 k-points, light settings) to 59 s (24 atoms, 108 k-points, light settings) on 16 vCPUs, summing to 5.8 min.", "r²SCAN+U search for the lowest filling of the orbitals, 2 runs (spin-polarised, light settings): 9 s (12 atoms, 3×3×3 k-mesh) and 36 s (24 atoms, 9 k-points) on 4 vCPUs.", "r²SCAN+U relaxation, 2 runs (spin-polarised): 95 s (12 atoms, 5×5×5 k-mesh, 6 steps) and 4.3 min (24 atoms, 63 k-points, 5 steps) on 16 vCPUs (Intel Xeon).", "r²SCAN+U relaxation (12 atoms, 5×5×5 k-mesh, 8 steps): 2.2 min on 4 vCPUs (Intel Xeon).", "r²SCAN+U single point with band energies, 4 runs (24 atoms, spin-polarised): from 89 s (32 k-points, bands at 11 k-points) to 4.5 min (108 k-points, bands at 78 k-points) on 16 vCPUs (Intel Xeon), summing to 11 min.", "r²SCAN+U+SOC single point with band energies, 2 runs (24 atoms, 32 k-points): 5.3 min (bands at 11 k-points) and 27 min (with a search for the band edges over many further k-points) on 16 vCPUs.", "Together these used 16 vCPU-hours."]}}